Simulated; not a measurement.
{"formula": "CeCu4Al8", "space_group": "I4/mmm", "property": "magnetic ground state among collinear orders", "method": {"name": "r²SCAN", "program": "dft", "known_error": "On compounds of Ce, Yb and the actinides in our tests, it told rightly whether a magnet has a net moment or is an antiferromagnet in 29 of 41, and gave moments to 30 of 43 that have no magnetic order."}, "notes": ["The moments are spins alone, and a site's is that within a sphere whose radius is about 0.4 of its atom's shortest bond.", "r²SCAN leaves the 4f electron of trivalent Ce at the Fermi level, which can make an insulator a metal. A partly filled 4f shell has several states in r²SCAN, and a calculation can end in one that is up to 0.1 eV per atom above the lowest.", "r²SCAN can give a metal moments that are too large, or that the real one lacks, and can choose the wrong order.", "The moment on Ce is the spin alone, without the orbital moment, which opposes the spin and is usually larger."], "caution": "Some of these results are doubtful; see the notes after them.", "values": {"magnetic_order": "antiferromagnetic", "kind_of_order_is_decided_in_this_method": false, "net_moment_μB_per_formula_unit": 0.0, "site_moments_μB": {"Ce": [0.9, -0.9]}, "list_of_orders_from_another_structure_or_filling": [{"order": "the ground state's order (spins opposed in none of the Ce–Ce pairs at 5.11 Å and half at 6.73 Å)", "energy_meV_per_magnetic_atom": -85}, {"order": "spins opposed in all of the Ce–Ce pairs at 5.11 Å and half at 6.73 Å", "energy_meV_per_magnetic_atom": -33}, {"order": "parallel spins", "energy_meV_per_magnetic_atom": 0}, {"order": "spins opposed in none of the Ce–Ce pairs at 5.11 Å and all at 6.73 Å", "energy_meV_per_magnetic_atom": 5.9}]}, "structure": {"cell": {"a": 8.811, "c": 5.119}, "sites": [["Ce", "2a", 0, 0, 0], ["Cu", "8f", 0.25, 0.25, 0.25], ["Al", "8i", 0.3487, 0, 0], ["Al", "8j", 0.2785, 0.5, 0]], "relaxed_in": "r²SCAN", "starting_structure": "a calculated one from the Materials Project"}, "ground_state": {"method": "r²SCAN", "program": "dft", "energy_above_hull_meV_per_atom": 0}, "notes_on_the_results": {"notes": ["By their coarse meshes of k-points, the list's energies can be several meV off.", "The magnetic order is undecided, since the lowest states are too close to rank with confidence. One of them has a net moment of 1.1 μB per formula unit, and the values are for another. Spins are parallel out to 5.12 Å, and opposed in half of the Ce–Ce pairs at 6.74 Å and in all at 8.81 Å. The spins form alternating (110) layers, 6.2 Å apart.", "This is the lowest state found from five collinear starts. The list's distances and energies, per Ce, are from rougher runs with fewer k-points, on the structure to which parallel spins first relaxed. With the two compared states relaxed and with the full k-points, this state lies 3.8 meV per Ce below parallel spins. The list leaves out the state without moments, which lies at +86.", "Parallel spins gain 82 meV per Ce by a distortion that changes the crystal's symmetry, to which an opposed order led, and the comparison allows for that. Much of that gain may come from another filling of the f orbitals, and not from the atoms' moves.", "The list is from before parallel spins gained 82 meV per Ce, so its differences hold much of that gain, and aren't couplings of the spins."]}}